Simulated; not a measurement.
{"formula": "Pd2Pt4Cu3", "space_group": "P3m1", "property": "Bader charges", "method": {"name": "r²SCAN, with Bader's analysis of the density", "program": "our DFT code", "known_error": "In our tests on over 100 crystals, our DFT code's and VASP's mean charges of an element differed by 0.01 e in the median, and by about 0.3 e at most, in perchlorates, where our DFT code's match a calculation with all the electrons."}, "notes": ["Sites are numbered by element in the order of the structure's list, and are given only where an element's atoms differ by 0.05 e or more.", "A Bader charge is not an oxidation state: in a salt it's usually smaller, and in an alloy it also counts how the atoms share the space.", "Our own script averages the atoms' charges, and gives any maximum of the density on a bond between two like atoms of a non-metal or metalloid to those atoms.", "Electrons between the atoms, as in an electride, count as an atom's unless the density has a maximum there.", "The values leave out spin–orbit coupling."], "structure": {"cell": {"a": 2.705, "c": 20.297}, "sites": [["Pd", "1a", 0, 0, 0], ["Pd", "1a", 0, 0, 0.2071], ["Pt", "1a", 0, 0, 0.3394], ["Pt", "1a", 0, 0, 0.5491], ["Pt", "1b", "1/3", "2/3", 0.6708], ["Pt", "1b", "1/3", "2/3", 0.8812], ["Cu", "1a", 0, 0, 0.776], ["Cu", "1b", "1/3", "2/3", 0.1036], ["Cu", "1b", "1/3", "2/3", 0.4441]], "relaxed_in": "r²SCAN", "starting_structure": "a calculated one from the Alexandria database"}, "values": {"mean_charges_e": {"Pd": -0.07, "Pt": -0.2, "Cu": 0.31}, "charges_of_unlike_sites_e": {"Cu1": 0.36, "Cu2": 0.23, "Cu3": 0.36}, "mean_basin_volumes_Å3": {"Pd": 15.2, "Pt": 16.3, "Cu": 11.0}}, "ground_state": {"method": "r²SCAN", "program": "our DFT code", "energy_above_hull_meV_per_atom": 76, "magnetic_order": "none"}, "run_times": {"this_property": ["Our DFT code, r²SCAN single point with Bader charges (9 atoms, 900 k-points): 1.7 min on 4 vCPUs (Intel Xeon)."]}}